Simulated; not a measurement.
{"formula": "SrCuSn2", "space_group": "Cmcm", "property": "dilute substitutional solute", "of": {"solute": "Si"}, "method": {"name": "r²SCAN supercell, relaxed in a fixed cell and corrected for its strain", "program": "dft", "known_error": "In pure non-magnetic metals, plain r²SCAN missed 22 measured heats of solution by 0.13 eV on average and up to 0.5, 32 changes of volume by 0.6 Å³ and up to 3.8, with transition metals' the worst, and 18 bindings with a vacancy by 0.07 eV and up to 0.2, and all three heats at saturation were 0.3 to 0.7 eV too high; no compound was checked."}, "notes": ["One atom of Si took the place of one of Sn or Cu or Sr in a supercell of 48 atoms that repeats every 10.3 Å, and the atoms were relaxed in the fixed cell. Each of four unlike sites was calculated.", "An element's sites are numbered in the order in which the structure lists them.", "The values leave out spin–orbit coupling."], "values": {"replaces": "Sn", "site": ["Sn", "4c", 0, 0.4566, 0.25], "heat_of_solution_from_its_element_eV": 0.1, "chemical_potential_of_the_replaced_atom_for_that_heat_from_its_element_eV": -0.27, "heat_of_solution_at_saturation_eV": 0.53, "change_of_volume_Å3_per_solute_atom": -13.7}, "structure": {"cell": {"a": 4.616, "b": 19.429, "c": 4.543}, "sites": [["Sr", "4c", 0, 0.1084, 0.25], ["Cu", "4c", 0, 0.3244, 0.25], ["Sn", "4c", 0, 0.4566, 0.25], ["Sn", "4c", 0, 0.7496, 0.25]], "relaxed_in": "r²SCAN", "starting_structure": "a measured one from the Crystallography Open Database"}, "ground_state": {"method": "r²SCAN", "program": "dft", "energy_above_hull_meV_per_atom": 0, "magnetic_order": "none"}, "notes_on_the_results": {"notes": ["Its heat of solution on Sn1 is 0.10 eV, counted from Si (space group Fd-3m). That is for the growth of the host that favours the solute most, with a chemical potential, counted from the element at 0 K, of −0.27 eV for Sn, in equilibrium with solid SrCu₂Sn₂ from the Materials Project and solid SrSn from the Materials Project. The heat would be 0.22 eV on Sn2, 0.93 eV on Cu and 2.16 eV on Sr, in the growth that favours each. So those differences needn't be site preferences. The Si prefers the site of Sn1 to that of Cu by 0.88 eV where the host is grown poorest in Sn, the site of Sn1 to that of Cu by 0.56 eV where it is poorest in Cu, and the site of Sn1 to that of Cu by 0.59 eV where it is poorest in Sr. At saturation the heat on Sn1 is 0.53 eV, with chemical potentials, counted from the elements at 0 K, of −0.38 eV for Si and −0.22 eV for Sn, in equilibrium with solid SrSn₂ (structure by analogy), solid SrCu₉Si₄ from the Materials Project and solid SrSn from the Materials Project. That heat depends on how stable solid SrSn₂ really is, for which only a predicted structure was used. The higher the heat at saturation, the less dissolves.", "With the Si on Sn1, relaxing moves the nearest atoms: 1 Cu by 0.22 Å inwards; 2 Sn by 0.16 Å inwards. The Si stays on the site, and as nearest neighbours has 1 Cu at 2.36 Å and 2 Sn at 2.67 Å. By the cell's stress and the host's bulk modulus, each atom of Si would shrink the crystal by 13.7 Å³, or 54% of a mean atom's volume. For the fixed cell's strain, 0.02 eV has been taken off its energy there. This state has no moments, and no run started with one on the solute.", "On Sn2 the Si would change the volume by −12.0 Å³, and has 4 Cu at 2.48 Å. On Cu it would change the volume by +8.5 Å³, and has 5 Sn at 2.64 to 2.83 Å. On Sr it would change the volume by −3.8 Å³, ends 1.39 Å off the site, and has 6 Sn at 2.85 to 3.08 Å.", "No site between the atoms was calculated. Each cell was relaxed again after the Si had been pushed 0.3 Å off its place, so that no symmetry could hold it. That gained no more than 0.02 eV. A lower form may still have been missed. Zero-point motion and the entropy of vibrations are left out."]}, "run_times": {"this_property": ["Choice of a supercell: 2 s on 16 vCPUs (Intel Xeon).", "r²SCAN single point, 11 runs: from 45 s (8 atoms, 864 k-points) to 10 min (48 atoms, 144 k-points) on 16 vCPUs, summing to 30 min.", "r²SCAN relaxation in a fixed cell, 12 runs (48 atoms, 12 k-points): from 35 s (4 steps) to 78 s (9 steps) on 16 vCPUs (AMD EPYC), summing to 11 min.", "Together these used 11 vCPU-hours.", "Its runs, timed or not, include those on the perfect crystal, but not any shared ones behind its elements' energies and its competing phases."]}}